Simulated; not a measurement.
{"formula": "C8H10CdK2N2", "space_group": "C2/c", "property": "spin–orbit splittings at the band edges", "method": {"name": "r²SCAN with spin–orbit coupling", "program": "dft", "known_error": "In our tests on 11 semiconductors with no atom heavier than tellurium, r²SCAN's split-off energies were typically 5% under the measured ones (in Carrier and Wei, arXiv:cond-mat/0403409), while its gaps are usually too narrow, and its spin splittings have had only one test against measurement (Sakano et al., arXiv:1205.3005)."}, "notes": ["The bands, and so the gap, were made self-consistent with spin–orbit coupling, with no atom moved.", "The crystal has an inversion, which with time reversal keeps every level twofold, so no band's spins are split.", "Coordinates of k are in the reciprocal axes of the conventional cell.", "The remaining notes are on the crystal's structure and ground state.", "The gap in r²SCAN+rVV10 is typically 20 to 30% too narrow, by our tests."], "caution": "The crystal's structure or ground state is in some doubt; see the notes after the results.", "values": {"r²SCAN_gap_without_the_coupling_eV": 5.26, "r²SCAN_gap_with_the_coupling_eV": 5.26, "valence_top_at": "Γ", "conduction_bottom_at": "zone-boundary point k = (1, 0, 0)", "valence_spin_splitting_meV": 0, "valence_spin_splitting_coefficient_α_eV_Å": 0, "conduction_spin_splitting_meV": 0, "conduction_spin_splitting_coefficient_α_eV_Å": 0}, "structure": {"cell": {"a": 14.864, "b": 12.372, "c": 7.214, "beta": 111.24}, "sites": [["K", "4c", 0.25, 0.25, 0], ["K", "4e", 0, 0.1158, 0.25], ["Cd", "4e", 0, 0.8198, 0.25], ["C", "8f", 0.0851, 0.2726, 0.6036], ["C", "8f", 0.1069, 0.0805, 0.9813], ["C", "8f", 0.137, 0.3076, 0.5188], ["C", "8f", 0.1671, 0.0255, 0.1066], ["N", "8f", 0.117, 0.4185, 0.0348], ["H", "8f", 0.0577, 0.387, 0.0539], ["H", "8f", 0.1002, 0.4173, 0.8848], ["H", "8f", 0.1187, 0.4982, 0.0711], ["H", "8f", 0.1819, 0.3382, 0.4436], ["H", "8f", 0.2186, 0.0229, 0.7182]], "relaxed_in": "r²SCAN+rVV10", "starting_structure": "a measured one from the Crystallography Open Database"}, "ground_state": {"method": "r²SCAN+rVV10", "program": "dft", "energy_above_hull_meV_per_atom": 421, "magnetic_order": "none"}, "notes_on_the_results": {"notes": ["Without the coupling, neither edge is a threefold level that lies clear of the other bands, so no split-off energy is given.", "The remaining notes are on the crystal's structure and ground state.", "Its volume ends 7% smaller than in the measured structure from which it began."]}, "run_times": {"this_property": ["r²SCAN single point, 2 runs (46 atoms): 7 s (18 k-points) and 15 s (75 k-points) on 16 vCPUs (AMD EPYC).", "r²SCAN single point with band energies, 2 runs (46 atoms, 18 k-points): 14 s (bands at 25 k-points) and 22 s (bands at 65 k-points) on 16 vCPUs (AMD EPYC).", "r²SCAN+SOC single point with band energies (46 atoms, 18 k-points, with a search for the band edges over many further k-points): 23 s on 16 vCPUs (AMD EPYC).", "Together these used 22 vCPU-minutes."]}}